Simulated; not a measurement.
{"formula": "ZnNiTe3O8", "space_group": "C2", "property": "refractive index and optical absorption", "method": {"name": "r²SCAN+U by independent particles, moved to HSE06's gap, without excitons, local fields, phonons or spin–orbit coupling", "program": "dft", "known_error": "We have no test on magnets, and in our tests on 54 other crystals with direct gaps over 1.2 eV, it missed the refractive index measured below the gap by 3% on average."}, "notes": ["In a magnet one shift for all transitions is crude, and those within an ion's own shell, which colour many such crystals, are missing. If p, d or f levels of Te form a band edge, spin–orbit coupling mixes them, which can brighten a weak or forbidden transition, though not one that parity forbids, and can shrink the spread between polarisations.", "The onsets share the error of HSE06's gap. In our tests on 44 magnetic insulators of 3d metals, HSE06 missed the measured gap, mostly an edge of absorption, by 0.7 eV on average, and was usually too wide.", "The remaining notes are on the crystal's structure and ground state.", "In our tests on oxides of divalent Mn or Ni, the gap in r²SCAN with a U was mostly too narrow, by up to 1.8 eV.", "r²SCAN+U can choose the wrong magnetic order, or give one to a crystal that really has none."], "values": {"refractive_index_at_long_wavelengths": 2.04, "electronic_permittivity": 4.16, "refractive_index_at_589_nm": 2.1, "refractive_index_at_589_nm_by_polarisation": {"at 33° from a": 2.04, "along b": 2.06, "at 25° from c": 2.19}, "birefringence_at_long_wavelengths": 0.132, "birefringence_at_589_nm": 0.149, "abbe_number": 26, "onset_of_direct_absorption_at_1_per_μm_eV": 4.62, "onset_above_band_gap_eV": 0.13, "onset_of_direct_absorption_at_10_per_μm_eV": 4.8, "direct_absorption_at_589_nm_per_μm": 0, "efficiency_of_an_ideal_solar_cell_0.5_μm_thick_by_direct_absorption_percent": 0.0}, "structure": {"cell": {"a": 12.536, "b": 5.213, "c": 11.646, "beta": 98.86}, "sites": [["Zn", "4c", 0.2302, 0, 0.0969], ["Ni", "4c", 0.2341, 0.6104, 0.6046], ["Te", "2a", 0, 0.6465, 0], ["Te", "2b", 0, 0.9682, 0.5], ["Te", "4c", 0.1351, 0.9908, 0.8012], ["Te", "4c", 0.137, 0.61, 0.3101], ["O", "4c", 0.0808, 0.8732, 0.1047], ["O", "4c", 0.0812, 0.7394, 0.6033], ["O", "4c", 0.1138, 0.6736, 0.8863], ["O", "4c", 0.1135, 0.9371, 0.3851], ["O", "4c", 0.1982, 0.4407, 0.4475], ["O", "4c", 0.2011, 0.1597, 0.9375], ["O", "4c", 0.2318, 0.2796, 0.714], ["O", "4c", 0.2372, 0.3028, 0.226]], "relaxed_in": "r²SCAN+U (U = 2.4 eV on Ni)", "starting_structure": "a calculated one from the Materials Project"}, "ground_state": {"method": "r²SCAN+U", "program": "dft", "energy_above_hull_meV_per_atom": 1, "magnetic_order": "antiferromagnetic"}, "notes_on_the_results": {"notes": ["Every transition is moved up by 0.89 eV, which makes the least direct gap 4.50 eV, as in HSE06. That is also its band gap.", "The transition across r²SCAN+U's least direct gap is weak: its Kane energy 2|p|²/m is 0.01 eV, as a mean over polarisations. The first transition at that point whose mean Kane energy is 1 eV or more lies 1.10 eV higher.", "Some polarisation reaches 1 per μm at 4.58 eV, and at 4.66 eV all of them do, a spread of 0.08 eV. The first polarisation lies along b and the last along b, 0° apart.", "Up to 12 eV, the mean ε₂, smoothed by 0.1 eV, has a peak of 5.7 at 7.1 eV."]}, "run_times": {"this_property": ["HSE06 single point with band energies (52 atoms, 10 k-points, bands at 5 k-points, spin-polarised): 3.7 min on 32 vCPUs (AMD EPYC).", "r²SCAN+U single point with independent-particle optics (52 atoms, 49 k-points, 430 bands, k·p interpolation between the k-points, spin-polarised): 7.1 min on 16 vCPUs (Intel Xeon).", "r²SCAN+U single point with independent-particle optics (52 atoms, 49 k-points, 1 k-point for the optics, 110 empty bands, spin-polarised): 8.0 min on 16 vCPUs (Intel Xeon).", "Together these used 6.0 vCPU-hours."]}}